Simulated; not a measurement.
{"formula": "Sc4PN2", "space_group": "Cmcm", "property": "a calculation that gave no result", "of": {"calculation": "magnetocrystalline anisotropy", "settings": {"functional": "r2SCAN", "self-consistent": false}}, "method": {"name": "magnetocrystalline anisotropy, for the crystal as relaxed in r²SCAN", "program": "dft"}, "caution": "The crystal's structure or ground state is in some doubt; see the notes after the results.", "structure": {"cell": {"a": 3.379, "b": 10.831, "c": 11.114}, "sites": [["Sc", "4a", 0, 0, 0], ["Sc", "4c", 0, 0.4292, 0.25], ["Sc", "8f", 0, 0.264, 0.6083], ["P", "4c", 0, 0.1082, 0.25], ["N", "8f", 0, 0.3638, 0.0601]], "relaxed_in": "r²SCAN", "starting_structure": "a calculated one from the Alexandria database"}, "ground_state": {"method": "r²SCAN", "program": "dft", "energy_above_hull_meV_per_atom": 78, "magnetic_order": "ferromagnetic", "kind_of_order_is_decided_in_this_method": false}, "notes_on_the_results": {"notes": ["The anisotropy is not settled, since the spins' response to spin–orbit coupling could not be solved.", "The remaining notes are on the crystal's structure and ground state.", "The magnetic order is undecided, since a rougher run with opposed spins, which are slight within the atomic spheres, ended near or below parallel spins and wasn't followed up. DFT often gives a metal weak moments that the real one lacks, so this one's may not be real."]}, "run_times": {"this_calculation": ["r²SCAN single point with force-theorem magnetic anisotropy, stopped by an error, 2 runs (14 atoms, 192 k-points, spin-polarised): 61 to 72 s each on 16 vCPUs."]}}